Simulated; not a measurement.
{"formula": "AgTeS2O8", "space_group": "C2/m", "property": "altermagnetism and spin splitting", "method": {"name": "r²SCAN+rVV10", "program": "dft", "known_error": "Its classing of a given order agreed with a second analysis for all 137 antiferromagnets in our tests, so it is as sure as the calculated order and structure."}, "notes": ["These values belong to the calculated collinear order, which may well not be the real one, and another order would have others.", "In the calculated order, spins are opposed in half of the Te–Te pairs at 4.97 Å and in all at 5.21 Å. The real crystal's pattern can be another.", "The values leave out spin–orbit coupling.", "The remaining notes are on the crystal's structure and ground state.", "With spin–orbit coupling a gap in r²SCAN+rVV10 is usually too narrow, so it needn't be nearer the real one than the gap without.", "r²SCAN+rVV10 can choose the wrong magnetic order, or give one to a crystal that really has none."], "caution": "The crystal's structure or ground state is in some doubt; see the notes after the results.", "values": {"is_altermagnet": false, "largest_spin_moment_within_a_sphere_μB": 0.25}, "structure": {"cell": {"a": 8.464, "b": 5.215, "c": 7.632, "beta": 100.72}, "sites": [["Ag", "2a", 0, 0, 0], ["Te", "2c", 0, 0, 0.5], ["S", "4i", 0.3903, 0, 0.2511], ["O", "4i", 0.2988, 0, 0.0719], ["O", "4i", 0.3021, 0, 0.3973], ["O", "8j", -0.0022, 0.2659, 0.7261]], "relaxed_in": "r²SCAN+rVV10", "starting_structure": "a calculated one from the Alexandria database"}, "ground_state": {"method": "r²SCAN+rVV10", "program": "dft", "energy_above_hull_meV_per_atom": 104, "magnetic_order": "antiferromagnetic"}, "notes_on_the_results": {"notes": ["It isn't an altermagnet, since a translation takes one spin's atoms to the other's, which makes the two spins' bands the same at every k-point. None of the orders that were searched is one.", "The remaining notes are on the crystal's structure and ground state.", "The crystal's relaxation moved far from the starting structure.", "The crystal's strongest bonds, judged by their lengths, formed layers before its relaxation, and now form a three-dimensional network.", "Where a spin is spread over several atoms, as here, the gap in r²SCAN+rVV10 was typically about half of HSE06's in our tests."]}}